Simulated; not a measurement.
{"formula": "TlO(OH)", "space_group": "Pmn2_1", "property": "band gap", "method": {"name": "HSE06, without phonons or spin–orbit coupling, but for the values that name the coupling", "program": "dft", "known_error": "In our tests on 150 semiconductors to which it gave 1 to 4 eV, HSE06 missed the measured gap by 0.3 eV on average, and was up to about 1 eV too narrow in ionic ones."}, "notes": ["The change that spin–orbit coupling makes to the gap is from HSE06 made self-consistent with it.", "Coordinates of k are in the reciprocal axes of the conventional cell."], "values": {"band_gap_eV": 1.17, "gap_type": "direct", "valence_top_at": "Γ", "conduction_bottom_at": "Γ", "least_direct_gap_eV": 1.17, "band_gap_with_spin_orbit_eV": 1.14, "gap_type_with_spin_orbit": "indirect, but nearly direct", "least_direct_gap_with_spin_orbit_eV": 1.15}, "structure": {"cell": {"a": 3.448, "b": 4.735, "c": 5.537}, "sites": [["Tl", "2a", 0, 0.2215, 0], ["O", "2a", 0, 0.0297, 0.3699], ["O", "2a", 0, 0.4855, 0.6372], ["H", "2a", 0, 0.316, 0.5261]], "relaxed_in": "r²SCAN", "starting_structure": "a calculated one, made by putting other elements into a structure from the Materials Project or the Crystallography Open Database and relaxing it with the learned potential PET-OMat"}, "ground_state": {"method": "r²SCAN", "program": "dft", "energy_above_hull_meV_per_atom": 0, "band_gap_eV": 0.42, "band_gap_with_spin_orbit_eV": 0.39, "magnetic_order": "none"}, "notes_on_the_results": {"notes": ["The valence bands are as high at a point near k = (0.03, 0.11, 0), to within 0.01 eV.", "The coupling changes the ground state's gap by at most a third, and on average narrows its direct gaps by under a third of the least one, so the bands are taken not to be inverted by it."]}, "run_times": {"this_property": ["HSE06 single point with band energies (8 atoms, 192 k-points, bands at 3 k-points): 13 s on 16 vCPUs (Intel Xeon 6975P-C).", "HSE06+SOC single point with band energies (8 atoms, 192 k-points, bands at 2 k-points): 70 s on 16 vCPUs (AMD EPYC).", "Together these used 22 vCPU-minutes."]}}